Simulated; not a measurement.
{"formula": "La4MgZn2", "space_group": "R-3m", "property": "optical response and colour of a metal", "method": {"name": "r²SCAN", "program": "dft", "known_error": "In our tests on 21 metals, its reflectance near 633 nm missed the measured one by 4 percentage points in the median, but by 19 to 28 in copper, TiN and AuAl₂, and in an earlier test by 38 in VN."}, "notes": ["The spectrum is that of independent particles, without local fields or spin–orbit coupling. The free electrons' damping isn't calculated, but taken as 0.1 eV. The transitions between bands are smeared by 0.1 eV, and their lifetimes, which would smooth peaks and dips, are left out.", "A reflectance is a flat surface's at normal incidence, and the colour is that of its mirror reflection in daylight. They and ε are means over polarisations. The film is free-standing and has that mean ε, and the sunlight is AM1.5G. The sphere is far smaller than the wavelength, and a value for a range is a mean over photon energy. The dip is the lowest clear local minimum from 390 to 750 nm, and its place is only rough.", "These are the figures of the magnetic order that is given, and can change much with that order. The plasma energy and colour can be far off if the moments are false. r²SCAN misplaces the f levels of La, so the transitions from or to them are unreliable.", "The lowest plasmon is taken as the first energy at which ε₁ rises through zero with an ε₂ under 2, or under 5 if that zero is sharp. The strongest peak of energy loss can lie far higher. Over 8 eV ε₁ often grazes zero, so the plasmon can be many eV wide, and another zero could have counted. Its energy hasn't been tested against measurement."], "caution": "The crystal's structure or ground state is in some doubt; see the notes after the results.", "values": {"unscreened_plasma_energy_of_free_electrons_eV": 2.58, "least_unscreened_plasma_energy_over_polarisations_eV": 2.39, "polarisation_of_plasmon_and_onset": "across c", "lowest_plasmon_eV": 11.14, "interband_onset_eV": null, "reflectance_percent": {"450 nm": 62, "550 nm": 59, "633 nm": 59, "650 nm": 58}, "permittivity_at_633_nm": {"ε1": -3.7, "ε2": 23}, "dip_in_reflectance": {"wavelength_nm": 690, "reflectance_percent": 56}, "interband_ε2": {"0.5 eV": 84, "0.75 eV": 49, "1 eV": 28, "1.25 eV": 24, "1.5 eV": 25, "2 eV": 22, "3 eV": 8.5, "5 eV": 4.5}, "plasmonic_quality_−ε1/ε2_at_633_nm": 0.16, "colour_CIELAB": {"L*": 82, "a*": -1, "b*": -1, "C*": 1}, "sunlight_absorbed_by_an_opaque_piece_percent": 39, "daylight_through_a_10_nm_film_percent": 23, "width_of_hyperbolic_range_eV": 0.0, "absorption_of_a_small_sphere_in_water_um2_per_um3": {"400 to 700 nm": 19, "700 to 1350 nm": 5.8}, "mean_interband_ε2_from_800_to_2500_nm": 38}, "structure": {"cell": {"a": 5.306, "c": 25.51}, "sites": [["La", "6c", 0, 0, 0.1344], ["La", "6c", 0, 0, 0.3876], ["Mg", "3a", 0, 0, 0], ["Zn", "6c", 0, 0, 0.2604]], "relaxed_in": "r²SCAN", "starting_structure": "a calculated one from the Alexandria database"}, "ground_state": {"method": "r²SCAN", "program": "dft", "energy_above_hull_meV_per_atom": 76, "magnetic_order": "ferromagnetic", "kind_of_order_is_decided_in_this_method": false}, "notes_on_the_results": {"notes": ["The free electrons' plasma energy is 2.58 eV (2.7 across c and 2.4 along c). The plasmon is given for light polarised across c, where the crystal conducts best. With the transitions between bands, the lowest plasmon lies at 11.14 eV, where that polarisation's ε₁ rises through zero and ε₂, with the free electrons' part, is 0.37.", "For light polarised across c, the ε₂ of the transitions between bands is already over 1 at 0.3 eV, the lowest energy that is looked at, so no onset is given. A clear window, in which it stays under 1 just above the plasmon, is looked for only where the plasmon lies under 5 eV.", "At 633 nm, depending on the polarisation, it reflects 60% across c and 56% along c, a contrast of 4 points.", "The absorption of a small sphere of it in water has no strong, clear peak between 0.5 and 5 eV, but rises to 104 μm² per μm³ by 5 eV. The sphere's plasmon needs ε₁ near −3.5 and a small ε₂.", "The remaining notes are on the crystal's structure and ground state.", "The magnetic order is undecided, since the lowest states are too close to rank with confidence. DFT often gives a metal weak moments that the real one lacks, so this one's may not be real."]}, "run_times": {"this_property": ["r²SCAN single point with independent-particle optics (7 atoms, 500 k-points, 145 bands, k·p interpolation between the k-points, spin-polarised): 3.5 min on 4 vCPUs (Intel Xeon)."]}}